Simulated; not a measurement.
{"series": "added X (7.5 per nm², or 1/2 for each (1×1) cell of the unreconstructed face), on bare Pt(111)", "what_changes": "the halogen X", "about": "These values are gathered from the members' own records, and the series may have further members that aren't given here. A pair of members is compared in the methods that have both. The methods disagree on it if two put it in opposite orders, each by more than any stated margin, and it's otherwise too close to tell if one is within that margin. Signs are counted likewise. A percentage is null where the mean size is within the margin. Agreement between methods doesn't show that they're right.", "quantities": [{"quantity": "the mean energy of 1/2 X₂(g) → X(surface), in eV", "methods_and_checks": ["r²SCAN+rVV10, on the lowest structures that a search on learned potentials and DFT's relaxations found. A mean or a change counts from the starting surface. RPBE and rev-vdW-DF2 are single points on the r²SCAN+rVV10 structures and lattice, and of those only rev-vdW-DF2 has dispersion. The cell keeps the untreated lattice, so a modified layer can be strained. Energies have no zero-point, thermal or spin–orbit terms, and none is a barrier. Against measurements, r²SCAN+rVV10 overbound atoms on metals by a mean 12% of their bonds (28% for halogens), where RPBE erred by 5%, and its shifts of levels were off by 38%. Both missed our marks."], "members": [{"member": "Cl", "note": "The added atoms lie on the surface, and break none of its back bonds. Its own record lists a doubt.", "r²SCAN+rVV10": -1.5, "RPBE": -0.74, "rev-vdW-DF2": -1.29}, {"member": "Br", "note": "Back bonds broken in the cell: 9. Added atoms that lie beneath a neighbour: 1. Atoms other than H, N, O, S and halogens that lie over 1.2 Å from the starting places that they best match: 1 Pt (up to 5.3 Å; 1 lifted by over 1.5 Å, and at most 2.7). New bonds among the surface's own atoms: 1 Pt–Pt. A structure with no broken back bond, and no added atom beneath a neighbour, is within 0.01 eV for each added atom, which is too near to rank. Its own record lists a doubt.", "r²SCAN+rVV10": -1.45, "RPBE": -0.74, "rev-vdW-DF2": -1.24}, {"member": "I", "note": "Back bonds broken in the cell: 9. Added atoms that lie beneath a neighbour: 1. Atoms other than H, N, O, S and halogens that lie over 1.2 Å from the starting places that they best match: 1 Pt (up to 5.4 Å; 1 lifted by over 1.5 Å, and at most 2.8). New bonds among the surface's own atoms: 1 Pt–Pt. Its own record lists a doubt.", "r²SCAN+rVV10": -1.47, "RPBE": -0.68, "rev-vdW-DF2": -1.27}], "agreement": {"margin": 0.03, "all methods": {"on_each_member's_sign": {"agree": 3, "disagree": 0}, "on_each_pair's_order": {"agree": 0, "disagree": 0, "too_close_to_tell": 3}}, "RPBE against r²SCAN+rVV10": {"on_each_member's_sign": {"agree": 3, "disagree": 0}, "on_each_pair's_order": {"agree": 0, "disagree": 0, "too_close_to_tell": 3}, "mean_difference": 0.753, "mean_absolute_difference_as_percent_of_the_mean_size": 51.1, "mean_absolute_difference_in_changes_between_members_as_percent_of_their_mean_size": 160.0}, "rev-vdW-DF2 against r²SCAN+rVV10": {"on_each_member's_sign": {"agree": 3, "disagree": 0}, "on_each_pair's_order": {"agree": 1, "disagree": 0, "too_close_to_tell": 2}, "mean_difference": 0.207, "mean_absolute_difference_as_percent_of_the_mean_size": 14.0, "mean_absolute_difference_in_changes_between_members_as_percent_of_their_mean_size": 20.0}}}, {"quantity": "the change of the work function, in eV", "methods_and_checks": [{"for": ["Cl"], "about": "r²SCAN+rVV10, on the lowest structures that a search on learned potentials and DFT's relaxations found. A mean or a change counts from the starting surface. RPBE and rev-vdW-DF2 are single points on the r²SCAN+rVV10 structures and lattice, and of those only rev-vdW-DF2 has dispersion. The cell keeps the untreated lattice, so a modified layer can be strained. Energies have no zero-point, thermal or spin–orbit terms, and none is a barrier. Against measurements, r²SCAN+rVV10 overbound atoms on metals by a mean 12% of their bonds (28% for halogens), where RPBE erred by 5%, and its shifts of levels were off by 38%. Both missed our marks."}, {"for": ["Br", "I"], "about": "r²SCAN+rVV10, on the lowest structures that a search on learned potentials and DFT's relaxations found. A mean or a change counts from the starting surface. RPBE and rev-vdW-DF2 are single points on the r²SCAN+rVV10 structures and lattice, and of those only rev-vdW-DF2 has dispersion. The cell keeps the untreated lattice, so a modified layer can be strained. Energies have no zero-point, thermal or spin–orbit terms, and none is a barrier. Against measurements, r²SCAN+rVV10 overbound atoms on metals by a mean 12% of their bonds (28% for halogens), where RPBE erred by 5%, and its shifts of levels were off by 38%. Both missed our marks. A rebuilt layer's shift of levels depends on the structure that its search ended in, which all the methods share. In 76 such layers a second search moved it by a mean 22% (0.24 eV) in r²SCAN+rVV10, and by up to 2 eV, with a change of sign. It moved 78 plain overlayers' shifts by a mean 4%, and seven of those by 0.05 to 0.5 eV."}], "members": [{"member": "Cl", "note": "Its own record lists a doubt.", "r²SCAN+rVV10": 0.16, "RPBE": 0.15, "rev-vdW-DF2": 0.01}, {"member": "Br", "note": "Its own record lists a doubt.", "r²SCAN+rVV10": -0.28, "RPBE": -0.27, "rev-vdW-DF2": -0.41}, {"member": "I", "note": "Its own record lists a doubt.", "r²SCAN+rVV10": -0.68, "RPBE": -0.66, "rev-vdW-DF2": -0.81}], "agreement": {"margin": 0.03, "all methods": {"on_each_member's_sign": {"agree": 2, "disagree": 0, "too_close_to_tell": 1}, "on_each_pair's_order": {"agree": 3, "disagree": 0}}, "RPBE against r²SCAN+rVV10": {"on_each_member's_sign": {"agree": 3, "disagree": 0}, "on_each_pair's_order": {"agree": 3, "disagree": 0}, "mean_difference": 0.00667, "mean_absolute_difference_as_percent_of_the_mean_size": 3.6, "mean_absolute_difference_in_changes_between_members_as_percent_of_their_mean_size": 3.6}, "rev-vdW-DF2 against r²SCAN+rVV10": {"on_each_member's_sign": {"agree": 2, "disagree": 0, "too_close_to_tell": 1}, "on_each_pair's_order": {"agree": 3, "disagree": 0}, "mean_difference": -0.137, "mean_absolute_difference_as_percent_of_the_mean_size": 36.6, "mean_absolute_difference_in_changes_between_members_as_percent_of_their_mean_size": 2.4}}}, {"quantity": "the energy to take off PtX(g), in eV", "methods_and_checks": ["r²SCAN+rVV10. Each value is one local removal from the lowest structure that a search found, with ligands from within 5 Å. What stays behind was only relaxed, so a value is an upper bound, and can jump by several eV between members with the atom that was within reach and how well its hole heals. All the methods share those structures, so their agreement doesn't make such a jump a trend in etching. None has been checked against a measurement. RPBE and rev-vdW-DF2 are single points on the r²SCAN+rVV10 structures and lattice, and of those only rev-vdW-DF2 has dispersion. The cell keeps the untreated lattice, so a modified layer can be strained. Energies have no zero-point, thermal or spin–orbit terms, and none is a barrier."], "members": [{"member": "Cl", "note": "Bonds cut: 9 Pt–Pt and 2 Pt–Cl. It had none of its 1 ligand, and took 1 from other atoms. With the rest in its lowest known form it would be 4.80 eV in r²SCAN+rVV10. Its own record lists a doubt.", "r²SCAN+rVV10": 5.12, "RPBE": 3.02, "rev-vdW-DF2": 4.75}, {"member": "Br", "note": "Bonds cut: 1 Pt–Pt and 3 Pt–Br. It had 1 of its 1 ligand already. Its own record lists a doubt.", "r²SCAN+rVV10": 4.72, "RPBE": 3.18, "rev-vdW-DF2": 4.43}, {"member": "I", "note": "Bonds cut: 1 Pt–Pt and 3 Pt–I. It had 1 of its 1 ligand already. Its own record lists a doubt.", "r²SCAN+rVV10": 5.05, "RPBE": 3.42, "rev-vdW-DF2": 4.67}], "agreement": {"margin": 0.03, "all methods": {"on_each_member's_sign": {"agree": 3, "disagree": 0}, "on_each_pair's_order": {"agree": 1, "disagree": 2}}, "RPBE against r²SCAN+rVV10": {"on_each_member's_sign": {"agree": 3, "disagree": 0}, "on_each_pair's_order": {"agree": 1, "disagree": 2}, "mean_difference": -1.76, "mean_absolute_difference_as_percent_of_the_mean_size": 35.4, "mean_absolute_difference_in_changes_between_members_as_percent_of_their_mean_size": 140.0}, "rev-vdW-DF2 against r²SCAN+rVV10": {"on_each_member's_sign": {"agree": 3, "disagree": 0}, "on_each_pair's_order": {"agree": 3, "disagree": 0}, "mean_difference": -0.347, "mean_absolute_difference_as_percent_of_the_mean_size": 7.0, "mean_absolute_difference_in_changes_between_members_as_percent_of_their_mean_size": 22.5}}}, {"quantity": "the energy to take off PtX₂(g), in eV", "methods_and_checks": ["r²SCAN+rVV10. Each value is one local removal from the lowest structure that a search found, with ligands from within 5 Å. What stays behind was only relaxed, so a value is an upper bound, and can jump by several eV between members with the atom that was within reach and how well its hole heals. All the methods share those structures, so their agreement doesn't make such a jump a trend in etching. None has been checked against a measurement. RPBE and rev-vdW-DF2 are single points on the r²SCAN+rVV10 structures and lattice, and of those only rev-vdW-DF2 has dispersion. The cell keeps the untreated lattice, so a modified layer can be strained. Energies have no zero-point, thermal or spin–orbit terms, and none is a barrier."], "members": [{"member": "Cl", "note": "Bonds cut: 9 Pt–Pt and 2 Pt–Cl. It had 1 of its 2 ligands, and took 1 from other atoms. With the rest in its lowest known form it would be 3.77 eV in r²SCAN+rVV10. Its own record lists a doubt.", "r²SCAN+rVV10": 4.04, "RPBE": 1.58, "rev-vdW-DF2": 3.68}, {"member": "Br", "note": "Bonds cut: 1 Pt–Pt and 3 Pt–Br. It had 2 of its 2 ligands already. Its own record lists a doubt.", "r²SCAN+rVV10": 3.66, "RPBE": 1.72, "rev-vdW-DF2": 3.34}, {"member": "I", "note": "Bonds cut: 1 Pt–Pt and 4 Pt–I. It had 2 of its 2 ligands already. With the rest in its lowest known form it would be 3.52 eV in r²SCAN+rVV10. Its own record lists a doubt.", "r²SCAN+rVV10": 3.74, "RPBE": 1.7, "rev-vdW-DF2": 3.42}], "agreement": {"margin": 0.03, "all methods": {"on_each_member's_sign": {"agree": 3, "disagree": 0}, "on_each_pair's_order": {"agree": 0, "disagree": 2, "too_close_to_tell": 1}}, "RPBE against r²SCAN+rVV10": {"on_each_member's_sign": {"agree": 3, "disagree": 0}, "on_each_pair's_order": {"agree": 0, "disagree": 2, "too_close_to_tell": 1}, "mean_difference": -2.15, "mean_absolute_difference_as_percent_of_the_mean_size": 56.3, "mean_absolute_difference_in_changes_between_members_as_percent_of_their_mean_size": 136.8}, "rev-vdW-DF2 against r²SCAN+rVV10": {"on_each_member's_sign": {"agree": 3, "disagree": 0}, "on_each_pair's_order": {"agree": 3, "disagree": 0}, "mean_difference": -0.333, "mean_absolute_difference_as_percent_of_the_mean_size": 8.7, "mean_absolute_difference_in_changes_between_members_as_percent_of_their_mean_size": 10.5}}}, {"quantity": "the energy to take off PtX₄(g), in eV", "methods_and_checks": ["r²SCAN+rVV10. Each value is one local removal from the lowest structure that a search found, with ligands from within 5 Å. What stays behind was only relaxed, so a value is an upper bound, and can jump by several eV between members with the atom that was within reach and how well its hole heals. All the methods share those structures, so their agreement doesn't make such a jump a trend in etching. None has been checked against a measurement. RPBE and rev-vdW-DF2 are single points on the r²SCAN+rVV10 structures and lattice, and of those only rev-vdW-DF2 has dispersion. The cell keeps the untreated lattice, so a modified layer can be strained. Energies have no zero-point, thermal or spin–orbit terms, and none is a barrier."], "members": [{"member": "Cl", "note": "Bonds cut: 9 Pt–Pt and 6 Pt–Cl. It had 1 of its 4 ligands, and took 3 from other atoms. With the rest in its lowest known form it would be 5.51 eV in r²SCAN+rVV10. Its own record lists a doubt.", "r²SCAN+rVV10": 5.87, "RPBE": 2.52, "rev-vdW-DF2": 5.12}, {"member": "Br", "note": "Bonds cut: 1 Pt–Pt and 4 Pt–Br. It had 4 of its 4 ligands already. Its own record lists a doubt.", "r²SCAN+rVV10": 5.5, "RPBE": 2.47, "rev-vdW-DF2": 4.76}, {"member": "I", "note": "Bonds cut: 1 Pt–Pt and 4 Pt–I. It had 4 of its 4 ligands already. Its own record lists a doubt.", "r²SCAN+rVV10": 6.0, "RPBE": 2.51, "rev-vdW-DF2": 5.16}], "agreement": {"margin": 0.03, "all methods": {"on_each_member's_sign": {"agree": 3, "disagree": 0}, "on_each_pair's_order": {"agree": 2, "disagree": 0, "too_close_to_tell": 1}}, "RPBE against r²SCAN+rVV10": {"on_each_member's_sign": {"agree": 3, "disagree": 0}, "on_each_pair's_order": {"agree": 2, "disagree": 0, "too_close_to_tell": 1}, "mean_difference": -3.29, "mean_absolute_difference_as_percent_of_the_mean_size": 56.8, "mean_absolute_difference_in_changes_between_members_as_percent_of_their_mean_size": 92.0}, "rev-vdW-DF2 against r²SCAN+rVV10": {"on_each_member's_sign": {"agree": 3, "disagree": 0}, "on_each_pair's_order": {"agree": 3, "disagree": 0}, "mean_difference": -0.777, "mean_absolute_difference_as_percent_of_the_mean_size": 13.4, "mean_absolute_difference_in_changes_between_members_as_percent_of_their_mean_size": 20.0}}}]}